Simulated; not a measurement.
{"formula": "Sb2O3", "space_group": "Pccn", "property": "point defect", "of": {"defect": "Sn on Sb's site"}, "method": {"name": "r²SCAN supercell at one k-point, searched from several starting structures in PBEsol, relaxed in VASP, given its energies by single points in our DFT code, corrected for its size, and set against HSE06's band edges", "program": "VASP 6.6.1 for the supercells' structures, with our DFT code for their energies, our DFT code for the band edges and the permittivity, and pydefect 0.10.1 for the correction", "known_error": "Twenty donors' levels were 0.15 eV from measured ones on average, but the seven deeper than 0.1 eV were 0.4 off and the worst 1.4, and localised holes were up to 0.8 eV too deep; formation energies were 0.5 eV off for Schottky and Frenkel pairs, nearly all in halides, and a like calculation of neutral oxygen vacancies was 0.8 eV off. All those tests but the oxygen vacancies' had VASP's energies for the supercells, and not our DFT code's. The cells weren't relaxed again in our DFT code, which would usually change the energies only slightly."}, "notes": ["The remaining notes are on the crystal's structure and ground state.", "The gap in r²SCAN is typically 20 to 30% too narrow, by our tests."], "caution": "Some of these results are doubtful; see the notes after them.", "values": {"host_band_gap_eV": 3.19, "stable_charges": [1, 0, -1], "transition_levels": [{"charges": "+1/0", "above_valence_band_eV": null, "below_conduction_band_eV": null}, {"charges": "0/-1", "above_valence_band_eV": 1.02, "below_conduction_band_eV": 2.18, "kind": "hole localised at the defect"}], "formation_energy_with_fermi_level_at_valence_band_top_eV": {"+1": 0.75, "0": 1.43, "-1": 2.44}, "formation_energy_with_fermi_level_in_mid_gap_eV": 0.84, "growth_for_these_energies": {"favours_the_defect": "most", "chemical_potentials_from_elements_at_0_K_eV": {"Sn": -0.93, "Sb": 0.0}, "in_equilibrium_with": ["elemental Sb", "solid SnO₂ from the Materials Project"]}, "unpaired_electrons": {"+1": 0, "0": 1, "-1": 0}}, "structure": {"cell": {"a": 5.029, "b": 12.519, "c": 5.438}, "sites": [["Sb", "8e", 0.0465, 0.1274, 0.1786], ["O", "4c", 0.25, 0.25, 0.5247], ["O", "8e", 0.152, 0.0592, 0.8567]], "relaxed_in": "r²SCAN", "starting_structure": "a measured one from the Crystallography Open Database"}, "ground_state": {"method": "r²SCAN", "program": "our DFT code", "energy_above_hull_meV_per_atom": 0, "magnetic_order": "none"}, "notes_on_the_results": {"notes": ["Charges from +1 to −1 were calculated, in a supercell of 80 atoms whose images lie 10.9 Å apart. There, at one mean-value k-point, away from Γ, VASP relaxed eight defect structures with PBEsol, and then, with r²SCAN, the best at each charge that the defect held. A relaxation stops, often at its first step in the second functional, once it is predicted to gain under 4 meV more in the first or 8 meV in the second, and that gain is counted. One that runs out of steps may have up to 50 meV left. The size correction (after Kumagai and Oba) uses a static permittivity taken as 13 to over 200 by axis. In our DFT code's perturbation theory with r²SCAN a polar vibration is too near zero in frequency to fix the permittivity, and that vibration is taken as real and very soft.", "Aligned by the mean electrostatic potential, HSE06's valence-band top lies 0.38 eV below r²SCAN's, and its conduction-band bottom 0.20 eV above r²SCAN's, whose gap is 2.61 eV with the supercell's settings. These values leave out spin–orbit coupling, which hardly changes the ground state's gap. Unless it is said below, a deep level stays put while those edges move, so its depth changes by that edge's shift.", "The formation energies and levels are from single points in our DFT code with r²SCAN, at the same k-point, on the structures that VASP relaxed: the perfect cell's and the defect's at charges of +1, 0 and −1, and also as the trapped hole distorts it. The elements' energies are our DFT code's too, as the chemical potentials are. The structures, the spins, the orbitals that decide which states count and the relaxation that follows a capture are VASP's. So are r²SCAN's own gap and band edges above.", "The level (+1/0) isn't settled, since if the localised hole comes out too deep, it comes out too near the valence band. The crossing (+1/−1) doesn't depend on that, and lies 0.84 eV above the valence-band top. At the level (0/−1) the hole is localised on a single Sn (one with 4 O neighbours). Its energy is taken from the orbital that it empties, in the distorted cell with that orbital filled, since r²SCAN would spread it out, and moves with the valence-band top from r²SCAN to HSE06. In our tests holes that spread this far over their neighbours came out 0.2 to 0.3 eV too deep in a cell of the usual size.", "At a charge of −1, it has 4 O at 2.14 to 2.48 Å, where Sb had 4 O at 1.99 to 2.55 Å. At a charge of +1, it has 5 O at 1.98 to 2.19 Å, where Sb had 3 O at 1.99 to 2.03 Å, and lies 0.3 Å off the site, and one O atom has moved 0.7 Å towards the defect's site. At a charge of 0 the defect has the localised hole. 48% of its orbital is on one Sn, with 26% in all on three O nearby. The Sn's 4 bonds to O, of 2.14 to 2.48 Å, shorten by between 0.08 and 0.13 Å. The Sn moves 0.21 Å relative to those neighbours.", "The following capture's numbers are only for information, and aren't settled, since the carrier is loosely trapped, and in GaN such a one's emission came out 0.8 eV too low. At a charge of 0 the defect can capture an electron from the conduction-band bottom, which frees 2.18 eV. The atoms then move, by 4.3 amu^½ Å in mass-weighted distance, and give 0.98 eV to phonons, so the emission peaks at 1.20 eV. Of that relaxation, 0.35 eV is the correction for the cell's size, mostly for the ions' polarisation beyond it. The motion and its forces are only those within the cell. By the forces that set off that motion, the phonons' mean energy is 51 meV, and so the Huang–Rhys factor is 19. That makes the band 0.53 eV wide at half its height in the cold, and 0.61 eV at 300 K. The two states' parabolas cross 0.37 eV up, which is the classical barrier to capture without light. Any error in HSE06's gap passes into these energies.", "These numbers aren't settled, and are only for information. Counted from the valence-band top, the runs put the level (+1/0) at 0.67 eV.", "O₂ is taken as no richer than at 1000 K and 1 bar, and all else is at 0 K. With the Fermi level less than 0.75 eV below the conduction-band bottom its energy is below zero, so it would form until it had pushed the Fermi level back.", "The charge 0 is stable by only 0.17 eV, which is within this method's error, so it may not be stable at all. Only the nearest neighbours are listed, so longer bonds may be left out. HSE06 often makes so wide a gap too narrow, by a few tenths of an eV or, in the widest, by over 2 eV, so levels may lie further from one edge or both than is given, and one just inside the true gap may be missed. The edges' error also passes into the formation energies of charged states, and of those with a shallow or localised carrier.", "Another form of this crystal is 2 meV per atom lower, so this one may be unstable to a distortion that this supercell can't hold.", "The remaining notes are on the crystal's structure and ground state.", "The crystal's relaxation moved far from the starting structure."]}, "run_times": {"this_property": ["Our DFT code, r²SCAN single point, 7 runs: from 8 s (20 atoms, 36 k-points) to 3.1 min (80 atoms, 1 k-point, spin-polarised) on 4 vCPUs, summing to 8.9 min.", "Our DFT code, HSE06 single point (20 atoms, 36 k-points): 53 s on 16 vCPUs (AMD EPYC).", "Our DFT code, r²SCAN single point with band energies, 2 runs (20 atoms, 64 k-points): 12 s (bands at 4 k-points) and 20 s (bands at 14 k-points) on 4 vCPUs.", "Our DFT code, r²SCAN DFPT Γ-point phonons, permittivity and Born charges with their ground state (20 atoms, 48 k-points, further k-points of its own for the field's response): 69 s on 16 vCPUs (AMD EPYC).", "Our DFT code, r²SCAN DFPT Γ-point phonons with their ground state (20 atoms, 160 k-points): 1.7 min on 16 vCPUs (AMD EPYC).", "pydefect, finite-size charge corrections, 15 runs: 2 to 6 s each on 4 vCPUs, summing to 58 s.", "Its runs, timed or not, include those on the perfect crystal, and any on an element, but not those behind its hull of competing phases."]}}